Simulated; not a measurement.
{"formula": "Sc2FeIn8", "space_group": "P4/mmm", "property": "plasma frequency and Fermi velocity", "method": {"name": "r²SCAN", "program": "The DFT code and BoltzTraP2 26.3.1", "known_error": "In our tests on 28 metals, its plasma frequencies missed the measured ones by 13% in the median and were mostly too high, most of all in the magnets Fe and FeSn, at 1.7 and 2.6 times the measured."}, "notes": ["BoltzTraP2 interpolated the bands from 5808 irreducible k-points. The sums over the Fermi surface are at 300 K, without spin–orbit coupling. The plasma frequency is Drude's, unscreened. All electrons are taken to have one mean free path λ, which isn't calculated. Correlations that make electrons heavier are left out.", "These are the figures of the magnetic order that is given, and can change much with that order.", "The remaining notes are on the crystal's structure and ground state.", "r²SCAN puts the magnetic metals Cr, Fe and Co too low in energy beside many of their compounds, so one that has been made can seem unstable, most of all where that element is among its competing phases.", "r²SCAN can give a metal moments that are too large, or that the real one lacks, and can choose the wrong order."], "values": {"plasma_frequency_eV": 3.18, "rms_fermi_velocity_1e5_m_per_s": 4.66, "resistivity_times_mean_free_path_1e-16_ohm_m2": 24.9, "lowest_plasma_frequency_eV": 3.05, "highest_plasma_frequency_eV": 3.43, "resistivity_times_mean_free_path_along_best_axis_1e-16_ohm_m2": 21.6, "resistivity_times_mean_free_path_along_worst_axis_1e-16_ohm_m2": 26.9}, "structure": {"cell": {"a": 4.511, "c": 11.911}, "sites": [["Sc", "2g", 0, 0, 0.3125], ["Fe", "1a", 0, 0, 0], ["In", "2e", 0, 0.5, 0.5], ["In", "2h", 0.5, 0.5, 0.3108], ["In", "4i", 0, 0.5, 0.1257]], "relaxed_in": "r²SCAN", "starting_structure": "a guess, made by putting other elements into a known structure and scaling its cell"}, "ground_state": {"method": "r²SCAN", "program": "dft", "energy_above_hull_meV_per_atom": 33, "magnetic_order": "antiferromagnetic"}, "notes_on_the_results": {"notes": ["The plasma frequency is 3.05 eV in the ab plane and 3.43 along c, with a root mean square of 3.18. On their own k-mesh, these sums have 0.39 states per eV and atom at the Fermi level.", "The resistivity times λ is 26.9 × 10⁻¹⁶ Ω m² in the ab plane and 21.6 along c, with a harmonic mean of 24.9."]}, "run_times": {"this_property": ["r²SCAN single point with band energies, 26 runs (22 atoms, 243 k-points, spin-polarised): from 29 s (bands at 22 k-points) to 3.3 min (bands at 581 k-points) on 16 vCPUs (AMD EPYC), summing to 59 min.", "BoltzTraP2, band interpolation and Boltzmann transport, 6 runs (22 atoms): from 4 s (20 bands, 108 irreducible k-points) to 36 s (20 bands, 1,885 irreducible k-points) on 4 vCPUs (AMD EPYC), summing to 66 s.", "BoltzTraP2, band interpolation and Boltzmann transport (22 atoms, 20 bands, 5,808 irreducible k-points): 2.9 min on 32 vCPUs (AMD EPYC).", "Together these used 17 vCPU-hours."]}}